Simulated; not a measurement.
{"formula": "Sr3Ca4Sn3N2", "space_group": "Cmmm", "property": "optical response and colour of a metal", "method": {"name": "r²SCAN", "program": "dft", "known_error": "In our tests on 21 metals, its reflectance near 633 nm missed the measured one by 4 percentage points in the median, but by 19 to 28 in copper, TiN and AuAl₂, and in an earlier test by 38 in VN."}, "notes": ["The spectrum is that of independent particles, without local fields or spin–orbit coupling. The free electrons' damping isn't calculated, but taken as 0.1 eV. The transitions between bands are smeared by 0.1 eV, and their lifetimes, which would smooth peaks and dips, are left out.", "A reflectance is a flat surface's at normal incidence, and the colour is that of its mirror reflection in daylight. They and ε are means over polarisations. The film is free-standing and has that mean ε, and the sunlight is AM1.5G. The sphere is far smaller than the wavelength, and a value for a range is a mean over photon energy. The dip is the lowest clear local minimum from 390 to 750 nm, and its place is only rough."], "caution": "Some of these results are doubtful; see the notes after them.", "structure": {"cell": {"a": 4.875, "b": 24.703, "c": 5.211}, "sites": [["Sr", "2a", 0, 0, 0], ["Sr", "4j", 0, 0.1003, 0.5], ["Ca", "4i", 0, 0.1999, 0], ["Ca", "4i", 0, 0.3984, 0], ["Sn", "2c", 0.5, 0, 0.5], ["Sn", "4j", 0, 0.289, 0.5], ["N", "4i", 0, 0.1091, 0]], "relaxed_in": "r²SCAN", "starting_structure": "a calculated one from the Open Quantum Materials Database"}, "values": {"unscreened_plasma_energy_of_free_electrons_eV": null, "polarisation_of_plasmon_and_onset": "none, as they are those of the mean ε", "lowest_plasmon_eV": null, "interband_onset_eV": null, "reflectance_percent": {"450 nm": 38, "550 nm": 40, "633 nm": 36, "650 nm": 38}, "permittivity_at_633_nm": {"ε1": 7.9, "ε2": 9.4}, "dip_in_reflectance": {"wavelength_nm": 620, "reflectance_percent": 36}, "interband_ε2": {"0.5 eV": 9.2, "0.75 eV": 5.5, "1 eV": 5.9, "1.25 eV": 7.0, "1.5 eV": 8.2, "2 eV": 9.2, "3 eV": 12, "5 eV": 5.2}, "colour_CIELAB": {"L*": 69, "a*": -4, "b*": 1, "C*": 4}, "sunlight_absorbed_by_an_opaque_piece_percent": 62, "daylight_through_a_10_nm_film_percent": 36, "width_of_hyperbolic_range_eV": 0.0, "absorption_of_a_small_sphere_in_water_um2_per_um3": {"400 to 700 nm": 12, "700 to 1350 nm": 3.3}, "mean_interband_ε2_from_800_to_2500_nm": 6.7}, "ground_state": {"method": "r²SCAN", "program": "dft", "energy_above_hull_meV_per_atom": 11, "magnetic_order": "none"}, "notes_on_the_results": {"notes": ["In this method it is a semimetal, whose few free carriers depend on how the Fermi level is smeared. Their plasma energy comes out about 1.3 eV (1.8 along a, 0.5 along b and 1.3 along c), which is too rough to count as a value, and the plasmon gets none either.", "Up to 8 eV, the mean ε₂ of the transitions between bands has local peaks of 13 at 1.8 eV, 13 at 2.4 eV and 14 at 3.2 eV. It is already over 1 at 0.3 eV, the lowest energy that is looked at, so no onset is given.", "At 633 nm, depending on the polarisation, it reflects 38% along a, 36% along b and 34% along c, a contrast of 4 points.", "The absorption of a small sphere of it in water has no strong, clear peak between 0.5 and 5 eV, but rises to 104 μm² per μm³ by 5 eV. The sphere's plasmon needs ε₁ near −3.5 and a small ε₂.", "From 3.50 eV to 4.12 eV, ε₁ is negative for one polarisation and positive for another, and that is the widest of several such stretches. But to count as hyperbolic it has to be larger in size than ε₂ in both, and no such range is 0.05 eV wide. Within that stretch it comes nearest at 3.96 eV, where ε is −2.0 + 7.8i along a, −0.73 + 13i along b and 1.9 + 11i along c.", "The remaining notes are on the crystal's structure and ground state.", "The ground state's bands, in r²SCAN, touch or overlap only slightly, and that functional can close a real gap."]}, "run_times": {"this_property": ["r²SCAN single point with independent-particle optics (12 atoms, 243 k-points, 184 bands, k·p interpolation between the k-points): 3.2 min on 4 vCPUs (AMD EPYC)."]}}